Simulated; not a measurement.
{"formula": "LiEuP4O12", "space_group": "C2/c", "property": "lattice thermal conductivity", "of": {"temperature_K": 300}, "method": {"name": "the phonons' Boltzmann equation with three-phonon, four-phonon and isotope scattering but none by spins, and wave-like tunnelling between branches, on forces from r²SCAN", "program": "The DFT code, phono3py 4.13 and FourPhonon 1.3, with our own scripts for the force constants", "known_error": "In our test of r²SCAN near 300 K on 44 crystals that are bonded in three dimensions, it lay typically 13% above single crystals' measured values and 50% above polycrystals', and one in ten was off by a factor of 2. None of those was a metal or a magnet, or held hydrogen."}, "notes": ["The crystal is taken as perfectly ordered, and any mixing of its elements on one kind of site, as in a solid solution, would usually lower the conductivity, and greatly if their masses differ widely.", "The conductivity is a mean over directions, for the perfect lattice as it is at 0 K, whether or not that survives to this temperature.", "The force constants were fitted to the forces in 70 randomly displaced supercells, with Born charges found by perturbation theory with PBEsol+U, on the crystal as relaxed in that, with a U of 8.8 eV on Eu.", "The forces are those of the ferromagnetic state that was calculated, at 0 K. Heat that the spins carry is left out, and so is their scattering of phonons. That scattering would lower the lattice's part, above all where the spins are disordered. In our test at 300 K, MnF₂, MnO and MnTe, and NiO and Fe₂O₃ with a U, came out at 0.7 to 1.4 times their measured conductivities, but Cr₂O₃ at 3.4 times.", "The strongest bonds set the cubic forces' share, which says little of a loosely held atom.", "The carriers' medians are weighted by the heat that each mode carries, and that of the free path needn't be the product of the other two. These medians follow whichever modes still carry the heat, so more scattering can raise them.", "Branches are counted from the lowest at each wavevector.", "The phonons' mesh has 150 wavevectors, and a listed mode's share of the heat is that of all its equivalent wavevectors together. The modes nearest Γ also stand for the longer waves that the mesh misses, so their shares, and those of the lowest frequencies, depend on the mesh.", "Tunnelling between branches is in the conductivity, and is left out of the shares of the heat and of the medians.", "An element's sites are numbered in the order in which the structure lists them.", "The heat capacity and the diffusivity too are the vibrations' alone.", "Wavevectors q are in the reciprocal axes of the conventional cell.", "The remaining notes are on the crystal's structure and ground state.", "r²SCAN puts Eu's filled 4f levels too high, which narrows the gap of a compound of divalent Eu or closes it, and its volume can be 5% too small. It also binds trivalent Eu too weakly, by about 0.6 eV for each Eu atom beyond its usual error, in our test against measurement.", "Beside the open 4f shell of trivalent Ce, Eu or Yb, the gap in r²SCAN usually opens at the 4f levels, and was 4 to 8 times too narrow in our tests on five oxides.", "r²SCAN can choose the wrong magnetic order, or give one to a crystal that really has none."], "caution": "The crystal's structure or ground state is in some doubt; see the notes after the results.", "structure": {"cell": {"a": 16.35, "b": 7.051, "c": 9.704, "beta": 126.11}, "sites": [["Li", "4e", 0, 0.2027, 0.25], ["Eu", "4e", 0, 0.6989, 0.25], ["P", "8f", 0.1376, 0.0586, 0.1614], ["P", "8f", 0.1478, 0.3414, 0.5958], ["O", "8f", 0.0646, 0.0067, 0.2009], ["O", "8f", 0.0732, 0.4046, 0.4159], ["O", "8f", 0.1138, 0.2226, 0.047], ["O", "8f", 0.1284, 0.3812, 0.7249], ["O", "8f", 0.1591, 0.1173, 0.5842], ["O", "8f", 0.2439, 0.0862, 0.3432]], "relaxed_in": "r²SCAN", "starting_structure": "a calculated one from the Materials Project"}, "values": {"conductivity_W_per_m_K": 2.7, "conductivity_by_axis_W_per_m_K": {"a": 2.9, "b": 2.5, "c": 2.3}, "principal_conductivities_W_per_m_K": [2.3, 2.5, 3.2], "isotopically_pure_conductivity_W_per_m_K": 2.7, "conductivity_in_100_nm_grains_W_per_m_K": 2.0, "conductivity_by_axis_within_one_100_nm_grain_W_per_m_K": {"a": 2.1, "b": 2.1, "c": 1.7}, "frequency_below_which_heat_is_carried_in_100_nm_grains_cm-1": {"50%": 59, "90%": 330}, "percent_of_heat_by_the_lowest_three_branches_in_100_nm_grains": 65, "lattice_thermal_diffusivity_mm2_per_s": 1.3, "isochoric_heat_capacity_MJ_per_m3_K": 2.08, "heat_carriers": {"median_free_path_nm": 27, "median_speed_km_per_s": 2.8, "median_lifetime_ps": 8.5, "percent_of_heat_capacity_that_carries_half_the_heat": 0.65}, "frequency_below_which_heat_is_carried_cm-1": {"50%": 51, "90%": 167}, "percent_of_heat_by_frequency_cm-1": {"0 to 50": 43, "50 to 100": 41, "100 to 150": 5, "150 to 200": 3, "200 to 250": 0, "250 to 300": 0, "300 to 350": 1, "350 to 400": 1, "400 to 450": 1, "over 450": 5}, "percent_of_heat_by_branch": {"1": 23, "2": 27, "3": 24, "4": 4, "5": 3, "6": 1, "7 to 108": 18}, "modes_that_carry_the_most_heat": [{"branch": 3, "at": "q = (1/3, 0, 0)", "equivalent_wavevectors": 2, "frequency_cm-1": 51, "speed_km_per_s": 5.6, "lifetime_ps": 20, "percent_of_heat": 5.5}, {"branch": 3, "at": "q = (1/3, 0, −1/5)", "equivalent_wavevectors": 2, "frequency_cm-1": 40, "speed_km_per_s": 5.1, "lifetime_ps": 17, "percent_of_heat": 3.6}, {"branch": 1, "at": "q = (0, 0, 1/5)", "equivalent_wavevectors": 2, "frequency_cm-1": 24, "speed_km_per_s": 2.8, "lifetime_ps": 54, "percent_of_heat": 3.6}, {"branch": 2, "at": "q = (1/3, 1/5, −1/5)", "equivalent_wavevectors": 4, "frequency_cm-1": 43, "speed_km_per_s": 3.9, "lifetime_ps": 13, "percent_of_heat": 3.4}, {"branch": 2, "at": "q = (1/3, 0, −1/5)", "equivalent_wavevectors": 2, "frequency_cm-1": 22, "speed_km_per_s": 2.9, "lifetime_ps": 47, "percent_of_heat": 3.1}, {"branch": 3, "at": "q = (0, 0, 1/5)", "equivalent_wavevectors": 2, "frequency_cm-1": 45, "speed_km_per_s": 5.2, "lifetime_ps": 12, "percent_of_heat": 2.9}, {"branch": 3, "at": "q = (0, 1/5, 0)", "equivalent_wavevectors": 2, "frequency_cm-1": 55, "speed_km_per_s": 5.3, "lifetime_ps": 8.5, "percent_of_heat": 2.8}, {"branch": 2, "at": "q = (1/3, 1/5, 0)", "equivalent_wavevectors": 4, "frequency_cm-1": 46, "speed_km_per_s": 3.3, "lifetime_ps": 15, "percent_of_heat": 2.7}], "heat_capacity_weighted_anharmonic_linewidth_percent_of_frequency": 1.8, "cubic_forces_at_classical_thermal_displacements_percent_of_harmonic": 13, "four_phonon_percent_of_heat_carrying_phonons_scattering": 14, "tunnelling_percent_of_conductivity": 12}, "ground_state": {"method": "r²SCAN", "program": "dft", "energy_above_hull_meV_per_atom": 0, "magnetic_order": "ferromagnetic", "kind_of_order_is_decided_in_this_method": false}, "notes_on_the_results": {"notes": ["The direction of the lowest principal value lies 1° from c.", "The conductivity would be 17% higher without four-phonon scattering, and unchanged in the relaxation-time approximation.", "Our own correction for the longest sound waves, which phono3py's mesh samples poorly, gives 17% of the conductivity.", "The grains' walls are taken to scatter every phonon. The conductivity in grains includes 0.33 W/(m K) of tunnelling, which was calculated again with the walls' scattering added to the modes' widths. The values by axis within one grain include tunnelling.", "Tunnelling isn't calculated again for the mean values without four-phonon scattering and with one isotope of each element, but is held at 0.33 W/(m K).", "By the fitted force constants, the lowest optical mode at Γ is 67 cm⁻¹, with 59% of its kinetic energy on Eu, 27% on O and 13% on P; and the lowest mode of the waves that double the cell, at q = (1, 0, 1/2), is 51 cm⁻¹, moving the atoms mostly along b, with 40% of its kinetic energy on O (10% on O6), 33% on Eu and 25% on P (14% on P2 and 12% on P1). A mode can be low because its atoms are heavy, so these shares needn't show which atom is held most loosely.", "A separate calculation of its harmonic spectrum, by frozen waves, found no imaginary mode at its own wavevectors.", "The remaining notes are on the crystal's structure and ground state.", "Its Eu has a moment of about 6 μB, which marks it as trivalent, or nearly so. The real trivalent ion has no moment in its ground state, since its orbital moment, which is left out here, cancels its spin. r²SCAN also puts its one empty majority-spin 4f level at or just above the Fermi level, which closes any real gap or makes it far too narrow.", "The magnetic order is undecided, since the lowest states are too close to rank with confidence."]}, "run_times": {"this_property": ["Drawing of randomly displaced supercells: 5 s on 4 vCPUs (AMD EPYC).", "r²SCAN single point, 74 runs (spin-polarised): from 27 s (108 atoms, 4 k-points) to 5.7 min (180 atoms, 9 k-points) on 16 vCPUs (AMD EPYC), summing to 2.3 h.", "PBEsol+U single point, 2 runs (36 atoms, 24 k-points, spin-polarised): 22 to 29 s each on 4 vCPUs (AMD EPYC).", "PBEsol+U single point (36 atoms, 96 k-points, spin-polarised): 25 s on 16 vCPUs (AMD EPYC).", "PBEsol+U search for the lowest filling of the orbitals (36 atoms, 8 k-points, spin-polarised, light settings): 2.0 min on 4 vCPUs (AMD EPYC).", "PBEsol+U relaxation (36 atoms, 24 k-points, spin-polarised, 9 steps): 30 s on 16 vCPUs (AMD EPYC).", "PBEsol+U single point with band energies, 2 runs (36 atoms, 96 k-points, spin-polarised): 27 s (bands at 37 k-points) and 38 s (bands at 78 k-points) on 16 vCPUs (AMD EPYC).", "PBEsol+U DFPT permittivity and Born charges with their ground state (36 atoms, 24 k-points, spin-polarised): 7.5 min on 16 vCPUs (AMD EPYC).", "phono3py and FourPhonon, phonon Boltzmann transport with three-phonon scattering and randomly sampled four-phonon processes, after a fit of force constants to given forces (36 atoms, 150 three-phonon q-points): 21 min on 16 vCPUs (AMD EPYC).", "Together these used 45 vCPU-hours."]}}